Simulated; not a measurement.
{"formula": "CaFe2O4", "space_group": "Fd-3m", "property": "magnetic ground state among collinear orders", "method": {"name": "r²SCAN+U (U = 2.5 eV on Fe)", "program": "dft", "known_error": "On oxides and halides with a U in our tests, it told rightly whether a magnet has a net moment or is an antiferromagnet in 158 of 184, missed measured ordered moments by 0.3 μB on average, and gave an order to 10 of 11 that really have none. Its competing phases and elements may have used any of our builds. Put on one zero, their energies agreed within 0.13 meV per atom in nine of ten, but about one magnetic run in fifty ended in another state."}, "notes": ["The moments are spins alone, and a site's is that within a sphere whose radius is about 0.4 of its atom's shortest bond.", "In our tests on oxides, the gap in r²SCAN with a U missed measured ones by 0.5 eV on average, and was about as often too wide as too narrow."], "caution": "Some of these results are doubtful; see the notes after them.", "values": {"magnetic_order": "antiferromagnetic", "kind_of_order_is_decided_in_this_method": true, "net_moment_μB_per_formula_unit": 0.0, "site_moments_μB": {"Fe": [4.02, -4.02], "O": [0.09, -0.09]}, "list_of_orders": [{"order": "the ground state's order (spins opposed in 2/3 of the Fe–Fe pairs at 3.12 Å and 1/3 at 5.40 Å)", "energy_meV_per_magnetic_atom": -14.5}, {"order": "spins opposed in 1/3 of the Fe–Fe pairs at 3.12 Å and 2/3 at 5.40 Å", "energy_meV_per_magnetic_atom": -10.1}, {"order": "spins opposed in 2/3 of the Fe–Fe pairs at 3.12 Å and 2/3 at 5.40 Å", "energy_meV_per_magnetic_atom": -8.4}, {"order": "spins opposed in half of the Fe–Fe pairs at 3.12 Å and half at 5.40 Å", "energy_meV_per_magnetic_atom": -6.2}, {"order": "parallel spins", "energy_meV_per_magnetic_atom": 0}]}, "structure": {"origin_choice": 2, "cell": {"a": 8.807}, "sites": [["Ca", "8a", 0.125, 0.125, 0.125], ["Fe", "16d", 0.5, 0.5, 0.5], ["O", "32e", 0.268, 0.268, 0.268]], "relaxed_in": "r²SCAN+U (U = 2.5 eV on Fe)", "starting_structure": "a calculated one from the Alexandria database"}, "ground_state": {"method": "r²SCAN+U", "program": "dft", "energy_above_hull_meV_per_atom": 84}, "notes_on_the_results": {"notes": ["By their coarse meshes of k-points, the list's energies can be several meV off.", "The crystal lies 84 meV per atom above another structure of this formula, one from the Materials Project in space group Pnma.", "Spins are opposed in 2/3 of the Fe–Fe pairs at 3.11 Å. The spins form (210) layers 1.0 Å apart, two up and two down.", "This is the lowest state found from six collinear starts. The list's distances and energies, per Fe, are from rougher runs with fewer k-points, on the structure relaxed from parallel spins. With the two compared states relaxed and with the full k-points, this state lies 16.6 meV per Fe below parallel spins. The list leaves out the state without moments, which lies at +2729.", "In its magnetic order, a distortion strains the crystal by up to 0.8% and shifts atoms by up to 0.01 Å, which is averaged out in the structure that is given."]}}